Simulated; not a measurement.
{"formula": "Cs2HgSn3S8", "space_group": "P2_12_12_1", "property": "the gap and the moments in HISS, a hybrid with two range separations", "method": {"name": "a middle-range hybrid, starting from the crystal as relaxed in r²SCAN+rVV10", "program": "dft", "run_in": "HISS", "in_general": "HISS has exact exchange only at middle range (Lucero et al., 2012). Spin–orbit coupling and zero-point motion are left out. Allowing for those, in our tests it usually beat HSE06 in main-group semiconductors above 1.5 eV (tetrahedral ones mostly within 0.3), copper and silver halides, and wide-gap ionic crystals, though there it stays too narrow. Narrower gaps were too wide, and transition-metal oxides' by up to 3 eV. The DFT code gives the levels and the moments, and our own scripts find the band edges among them.", "caveats": ["The authors of HISS fitted its three parameters partly to the band gaps of a small set of solids, and this crystal may have been among them."]}, "notes": ["The DFT code calculated the crystal as relaxed in r²SCAN+rVV10, with no atom moved, in HISS, which has exact exchange only at middle range, on PBE: at most 36%, where two electrons are 0.8 Å apart, and none where they meet or are far apart."], "values": {"band_gap_by_HISS_in_eV": 3.04, "excess_of_the_least_direct_gap_over_the_band_gap_by_HISS_in_eV": 0}, "structure": {"cell": {"a": 7.676, "b": 12.216, "c": 17.966}, "sites": [["Cs", "4a", 0.2353, 0.1836, 0.1594], ["Cs", "4a", 0.2468, 0.1297, 0.5515], ["Hg", "4a", 0.0262, 0.9956, 0.3488], ["Sn", "4a", 0.0147, 0.4787, 0.653], ["Sn", "4a", 0.2318, 0.4242, 0.9845], ["Sn", "4a", 0.2364, 0.4487, 0.322], ["S", "4a", 0.0059, 0.1013, 0.7385], ["S", "4a", 0.0018, 0.614, 0.5518], ["S", "4a", 0.0246, 0.8815, 0.2283], ["S", "4a", 0.0334, 0.8687, 0.4617], ["S", "4a", 0.2305, 0.8625, 0.8528], ["S", "4a", 0.2316, 0.6282, 0.1594], ["S", "4a", 0.2365, 0.6178, 0.9506], ["S", "4a", 0.2421, 0.6422, 0.3575]], "relaxed_in": "r²SCAN+rVV10", "starting_structure": "a measured one from the Crystallography Open Database"}, "notes_on_the_results": {"notes": ["Band gap (HISS): 3.04 eV, direct, at Γ. r²SCAN+rVV10's own gap is 1.99 eV, and direct."]}, "run_times": {"this_calculation": ["HISS single point with band energies (56 atoms, 4 k-points, bands at 6 k-points): 62 min on 32 vCPUs (AMD EPYC)."]}}